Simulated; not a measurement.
{"material": "Cc Cu₂GeSe₃(010) on Pnma GeSe(001)", "family": "junctions of semiconductors and insulators", "design": {"substrate": "GeSe", "film": "Cu2GeSe3", "fit": 1}, "method": "One abrupt interface between two stoichiometric slabs in vacuum, at 0 K, with the film strained to the substrate. Indices are on the axes of each space group's standard setting. Each crystal was relaxed beforehand in r²SCAN+rVV10 in VASP. The learned potential PET-MAD ranked its faces and endings, and with D3 chose the arrangement, and but for magnetic metals and some other magnets set the film's thinning and inner displacements and each slab's far face, which DFT holds as they are. r²SCAN+rVV10 in our DFT code (PAW, 480 eV, dipole correction) relaxed up to 6 Å on each side of the interface, and the same atoms of each slab alone, for up to three pairs of endings. The values are those of the pair with the highest work of separation less the cost of its two cuts, which is the potential's less what the bare slabs gain in DFT. Band edges are those of the unstrained bulk crystals in HSE06, plus any spin–orbit shift from r²SCAN in VASP, lined up by the atoms' potentials in each slab's middle, and followed to the interface along any field there.", "check_against_measurements": {"summary": "The valence offsets were compared with published measurements on 103 pairs, whatever face was measured, and the conduction offsets on 40, many of them derived from measured gaps. They were 0.91 and 0.93 eV off (root mean square). Half of the valence offsets were within 0.38 eV, but 19 missed by over 1 eV, and the worst by 3.9 eV. Sorted afterwards, those with a face that is said to be made neutral by a partly filled plane, or with a warning of a field, did no better than predicting no change, and those with a gap of over 6 eV were about 1.2 eV off. The work and the dipole are unchecked. About a fifth of the library was added after this comparison: most of its magnets, ordered alloys and semimetals, every crystal of over 24 atoms, and those with Pr, Nd or a noble gas.", "properties": {"valence offset": {"bar": "missed, with a mean error in a change of 0.92 eV, against a bar of 0.35 and 1.76 for predicting no change", "least_change_taken_as_resolved": "0.95 eV"}, "conduction offset": {"bar": "missed, with a mean error in a change of 0.70 eV, against a bar of 0.35 and 1.42 for predicting no change", "least_change_taken_as_resolved": "0.95 eV"}}}, "known_limit": "Our DFT code often warns that a k-mesh, which is shifted off Γ, lacks the crystal's symmetry. For 107 bulk crystals with that warning, the HSE06 gaps were within 0.1 eV of VASP's. Its effect on the slabs is untested.", "warnings": ["Nothing tests how far the two crystals would react in time, or whether this interface could be grown. Other faces, endings or oxygen contents can give very different values."], "caution": "Some of these results are doubtful; see the notes after them.", "substrate": {"formula": "GeSe", "space_group": "Pnma", "lattice_lengths_A": [10.904, 3.785, 4.571], "face": "(001)", "cells_in_the_ending": 1, "outer_planes_before_relaxing": "Ge, Se₂ at 1.8 Å, Ge at 2.3 Å", "on_the_relaxed_bare_face": "each element's outermost atom lies at a depth of 0.0 Å for Ge and 1.3 Å for Se", "hse06_gap_eV": 1.33, "r2scan_rvv10_gap_without_spin_orbit_coupling_eV": 1.04, "spin_orbit_coupling_included": true, "bare_ionisation_energy_eV": 4.86, "bare_electron_affinity_eV": 3.53}, "film": {"formula": "Cu2GeSe3", "space_group": "Cc", "lattice_lengths_A": [6.754, 11.783, 6.797], "face": "(010)", "cells_in_the_ending": 1, "outer_planes_before_relaxing": "CuGeSe₂, Cu₂Se₂ at 1.9 Å", "on_the_relaxed_bare_face": "each element's outermost atom lies at a depth of 0.0 Å for Se, 0.9 Å for Ge and 1.0 Å for Cu", "note": "The lattice lengths are the unstrained crystal's, and the bare levels the strained film's.", "hse06_gap_eV": 0.48, "r2scan_rvv10_gap_without_spin_orbit_coupling_eV": 0.08, "spin_orbit_coupling_included": true, "bare_ionisation_energy_eV": 5.32, "bare_electron_affinity_eV": 4.84}, "fit": "2 cells of Cu₂GeSe₃(010) on 2 of GeSe(001), with [101] along [010], in 82.6 Å² and 176 atoms; the film is strained by −1.2% and −3.7% in the plane and +1.8% along its normal", "values": {"valence_offset_eV": 0.22, "conduction_offset_eV": -0.63, "work_of_separation_J_per_m2": 0.46, "shortest_distance_across_A": 2.45, "interface_dipole_eV": 0.68, "alignment": "straddling (type I), with the lower conduction edge in Cu₂GeSe₃ and the higher valence edge in Cu₂GeSe₃"}, "standard_errors": {}, "definitions": {"valence_offset_eV": "The film's valence edge less the substrate's.", "conduction_offset_eV": "The film's conduction edge less the substrate's.", "work_of_separation_J_per_m2": "The energy to part the interface into two relaxed slabs, with the film still strained.", "shortest_distance_across_A": "The shortest distance between an atom of the substrate and one of the film.", "interface_dipole_eV": "How far joining raises the film's levels against the substrate's, from where a common vacuum level puts them."}, "search": ["the learned potential PET-MAD, with D3's dispersion, relaxed 32 placings, and has a work of separation of 0.45 J/m² for this one", "GeSe ends, before relaxing and in one cell of its face, in Ge, Se₂ at 1.8 Å, Ge at 2.3 Å", "Cu₂GeSe₃ ends, before relaxing and in one cell of its face, in CuGeSe₂, Cu₂Se₂ at 1.9 Å"], "other_endings": [], "bonding": "shortest distance across 2.45 Å (Cu–Ge, the film's atom first); contacts within 1.17 times their covalent radii and 0.7 Å of both atoms' shortest: Cu–Ge 1.2 per nm² at 2.45 Å, Ge–Ge 1.2 per nm² at 2.60 Å", "structure": {"cell_A": [[7.571, 0.0, 0.0], [0.0, 10.904, 0.0], [0.0, 0.0, 60.48]], "symbols": "Ge Se Se Ge Ge Se Se Ge Ge Se Se Ge Ge Se Se Ge Ge Se Se Ge Ge Se Se Ge Ge Se Se Ge Ge Se Se Ge Ge Se Se Ge Ge Se Se Ge Ge Se Se Ge Ge Se Se Ge Ge Se Se Ge Ge Se Se Ge Ge Se Se Ge Ge Se Se Ge Ge Se Se Ge Ge Se Se Ge Ge Se Se Ge Ge Se Se Ge Se Se Cu Ge Cu Se Se Cu Ge Cu Se Se Se Se Cu Ge Cu Se Se Cu Ge Cu Se Se Se Se Cu Ge Cu Se Se Cu Ge Cu Se Se Se Se Cu Ge Cu Se Se Cu Ge Cu Se Se Se Se Cu Ge Cu Se Se Cu Ge Cu Se Se Se Se Cu Ge Cu Se Se Cu Ge Cu Se Se Se Se Cu Ge Cu Se Se Cu Ge Cu Se Se Se Se Cu Ge Cu Se Se Cu Ge Cu Se Se", "substrate_atoms": 80, "positions_from_the_learned_potential_A": [[2.84, 0.51, 6.56], [0.95, 1.53, 7.92], [2.84, 9.2, 7.84], [0.94, 4.1, 8.38], [0.94, 9.58, 9.52], [2.84, 3.81, 10.05], [0.95, 7.09, 10.13], [2.84, 1.29, 10.7], [2.84, 6.82, 11.83], [0.95, 1.61, 12.39], [2.84, 9.29, 12.49], [0.95, 4.11, 12.97], [0.95, 9.56, 14.19], [2.84, 3.84, 14.67], [0.95, 7.06, 14.78], [2.84, 1.34, 15.26], [2.84, 6.8, 16.48], [0.95, 1.61, 16.96], [2.84, 9.29, 17.06], [0.95, 4.11, 17.54], [0.95, 9.56, 18.76], [2.84, 3.84, 19.24], [0.95, 7.06, 19.35], [2.84, 1.34, 19.83], [2.84, 6.8, 21.05], [0.95, 1.61, 21.53], [2.84, 9.29, 21.63], [0.95, 4.11, 22.11], [0.95, 9.56, 23.34], [2.84, 3.84, 23.82], [0.95, 7.07, 23.89], [2.84, 1.35, 24.49], [2.84, 6.75, 25.57], [0.96, 1.61, 26.21], [2.84, 9.26, 26.28], [0.91, 4.13, 26.69], [0.96, 9.53, 27.98], [2.82, 3.78, 28.46], [0.92, 6.93, 28.28], [2.85, 6.03, 29.44], [6.62, 0.51, 6.56], [4.73, 1.53, 7.92], [6.62, 9.2, 7.84], [4.73, 4.1, 8.38], [4.73, 9.58, 9.52], [6.62, 3.81, 10.05], [4.73, 7.09, 10.13], [6.62, 1.29, 10.7], [6.63, 6.82, 11.83], [4.73, 1.61, 12.39], [6.62, 9.29, 12.49], [4.73, 4.11, 12.97], [4.73, 9.56, 14.19], [6.62, 3.84, 14.67], [4.73, 7.06, 14.78], [6.62, 1.34, 15.26], [6.62, 6.8, 16.48], [4.73, 1.61, 16.96], [6.62, 9.29, 17.06], [4.73, 4.11, 17.54], [4.73, 9.56, 18.76], [6.62, 3.84, 19.24], [4.73, 7.06, 19.35], [6.62, 1.34, 19.83], [6.62, 6.8, 21.05], [4.73, 1.61, 21.53], [6.62, 9.29, 21.63], [4.73, 4.11, 22.11], [4.73, 9.56, 23.34], [6.62, 3.84, 23.82], [4.74, 7.07, 23.89], [6.62, 1.35, 24.51], [6.63, 6.74, 25.55], [4.72, 1.61, 26.21], [6.63, 9.25, 26.3], [4.75, 4.12, 26.71], [4.72, 9.53, 27.97], [6.62, 3.74, 28.39], [4.78, 6.94, 28.27], [6.63, 5.92, 29.76], [6.64, 5.86, 53.81], [2.85, 5.8, 53.92], [0.97, 4.85, 52.9], [4.73, 4.81, 53.07], [2.85, 6.87, 51.77], [4.8, 3.0, 51.6], [4.75, 8.39, 51.56], [2.92, 1.52, 51.68], [1.07, 4.29, 49.65], [4.67, 4.3, 49.61], [6.63, 5.69, 49.62], [2.85, 5.81, 49.62], [4.77, 3.08, 47.59], [4.73, 8.4, 47.6], [2.78, 7.0, 47.57], [2.97, 1.59, 47.56], [0.99, 4.3, 45.64], [6.67, 5.71, 45.61], [2.88, 5.71, 45.59], [4.77, 4.31, 45.56], [2.97, 7.04, 43.65], [2.79, 1.55, 43.63], [4.73, 2.95, 43.61], [4.77, 8.53, 43.62], [6.66, 5.8, 41.59], [2.83, 5.67, 41.6], [0.89, 4.28, 41.58], [4.86, 4.31, 41.56], [2.88, 7.03, 39.65], [4.78, 2.98, 39.61], [4.77, 8.44, 39.6], [2.88, 1.58, 39.56], [1.08, 4.31, 37.65], [4.68, 4.28, 37.64], [6.62, 5.68, 37.61], [2.88, 5.8, 37.62], [4.77, 3.08, 35.6], [4.72, 8.43, 35.58], [2.79, 6.99, 35.55], [2.97, 1.59, 35.59], [1.14, 4.25, 33.55], [6.73, 5.64, 33.65], [3.03, 5.67, 33.6], [4.89, 4.06, 33.37], [2.9, 7.17, 31.76], [2.73, 2.2, 32.32], [4.59, 3.03, 31.19], [4.77, 8.57, 31.54], [2.86, 0.4, 53.81], [6.63, 0.35, 53.92], [4.76, 10.3, 52.9], [0.95, 10.27, 53.07], [6.64, 1.42, 51.77], [1.02, 8.45, 51.6], [0.97, 2.94, 51.56], [6.7, 6.98, 51.68], [4.86, 9.74, 49.65], [0.89, 9.75, 49.61], [2.84, 0.24, 49.62], [6.64, 0.35, 49.62], [0.98, 8.53, 47.59], [0.94, 2.95, 47.6], [6.57, 1.55, 47.57], [6.76, 7.04, 47.56], [4.77, 9.76, 45.64], [2.88, 0.26, 45.61], [6.67, 0.26, 45.59], [0.99, 9.76, 45.56], [6.76, 1.59, 43.65], [6.57, 7.01, 43.63], [0.94, 8.4, 43.61], [0.98, 3.08, 43.62], [2.88, 0.35, 41.59], [6.62, 0.22, 41.6], [4.68, 9.73, 41.58], [1.08, 9.77, 41.56], [6.67, 1.58, 39.65], [0.99, 8.44, 39.61], [0.99, 2.98, 39.6], [6.67, 7.03, 39.56], [4.86, 9.77, 37.65], [0.89, 9.73, 37.64], [2.84, 0.22, 37.61], [6.66, 0.35, 37.62], [0.98, 8.52, 35.6], [0.95, 2.96, 35.61], [6.57, 1.53, 35.59], [6.75, 7.03, 35.54], [4.74, 9.78, 33.59], [2.82, 0.29, 33.65], [6.63, 0.31, 33.56], [0.94, 9.73, 33.55], [6.46, 2.32, 32.36], [6.67, 7.21, 31.88], [1.01, 8.55, 31.51], [0.82, 3.18, 31.41]], "relaxed_positions_A": [[2.84, 0.51, 6.56], [0.95, 1.53, 7.92], [2.84, 9.2, 7.84], [0.94, 4.1, 8.38], [0.94, 9.58, 9.52], [2.84, 3.81, 10.05], [0.95, 7.09, 10.13], [2.84, 1.29, 10.7], [2.84, 6.82, 11.83], [0.95, 1.61, 12.39], [2.84, 9.29, 12.49], [0.95, 4.11, 12.97], [0.95, 9.56, 14.19], [2.84, 3.84, 14.67], [0.95, 7.06, 14.78], [2.84, 1.34, 15.26], [2.84, 6.8, 16.48], [0.95, 1.61, 16.96], [2.84, 9.29, 17.06], [0.95, 4.11, 17.54], [0.95, 9.56, 18.76], [2.84, 3.84, 19.24], [0.95, 7.06, 19.35], [2.84, 1.34, 19.83], [2.84, 6.8, 21.05], [0.95, 1.61, 21.53], [2.84, 9.29, 21.63], [0.95, 4.11, 22.11], [0.95, 9.56, 23.34], [2.84, 3.84, 23.82], [0.95, 7.07, 23.89], [2.84, 1.35, 24.48], [2.84, 6.75, 25.59], [0.96, 1.64, 26.2], [2.84, 9.28, 26.25], [0.91, 4.15, 26.69], [0.95, 9.5, 27.97], [2.82, 3.77, 28.44], [0.91, 6.9, 28.26], [2.85, 6.01, 29.47], [6.62, 0.51, 6.56], [4.73, 1.53, 7.92], [6.62, 9.2, 7.84], [4.73, 4.1, 8.38], [4.73, 9.58, 9.52], [6.62, 3.81, 10.05], [4.73, 7.09, 10.13], [6.62, 1.29, 10.7], [6.63, 6.82, 11.83], [4.73, 1.61, 12.39], [6.62, 9.29, 12.49], [4.73, 4.11, 12.97], [4.73, 9.56, 14.19], [6.62, 3.84, 14.67], [4.73, 7.06, 14.78], [6.62, 1.34, 15.26], [6.62, 6.8, 16.48], [4.73, 1.61, 16.96], [6.62, 9.29, 17.06], [4.73, 4.11, 17.54], [4.73, 9.56, 18.76], [6.62, 3.84, 19.24], [4.73, 7.06, 19.35], [6.62, 1.34, 19.83], [6.62, 6.8, 21.05], [4.73, 1.61, 21.53], [6.62, 9.29, 21.63], [4.73, 4.11, 22.11], [4.73, 9.56, 23.34], [6.62, 3.84, 23.82], [4.73, 7.07, 23.9], [6.62, 1.35, 24.51], [6.62, 6.74, 25.56], [4.71, 1.63, 26.2], [6.62, 9.26, 26.26], [4.75, 4.15, 26.7], [4.73, 9.51, 27.97], [6.62, 3.72, 28.38], [4.78, 6.91, 28.25], [6.63, 5.93, 29.79], [6.65, 5.86, 53.82], [2.85, 5.8, 53.93], [0.98, 4.85, 52.91], [4.74, 4.82, 53.08], [2.86, 6.88, 51.78], [4.81, 3.01, 51.61], [4.76, 8.4, 51.57], [2.93, 1.53, 51.69], [1.08, 4.29, 49.66], [4.68, 4.3, 49.62], [6.64, 5.69, 49.63], [2.86, 5.81, 49.63], [4.78, 3.08, 47.6], [4.73, 8.4, 47.61], [2.79, 7.01, 47.58], [2.98, 1.59, 47.57], [1.0, 4.31, 45.65], [6.68, 5.71, 45.62], [2.89, 5.71, 45.6], [4.78, 4.31, 45.57], [2.98, 7.04, 43.66], [2.79, 1.56, 43.64], [4.74, 2.95, 43.62], [4.78, 8.53, 43.63], [6.67, 5.8, 41.6], [2.84, 5.67, 41.61], [0.9, 4.28, 41.59], [4.87, 4.32, 41.57], [2.89, 7.03, 39.66], [4.78, 2.99, 39.62], [4.78, 8.44, 39.61], [2.89, 1.58, 39.57], [1.08, 4.32, 37.66], [4.69, 4.28, 37.65], [6.63, 5.68, 37.62], [2.88, 5.8, 37.63], [4.8, 3.08, 35.61], [4.73, 8.44, 35.57], [2.8, 7.02, 35.59], [2.99, 1.59, 35.59], [1.14, 4.24, 33.57], [6.74, 5.65, 33.66], [3.03, 5.67, 33.65], [4.89, 4.11, 33.4], [2.9, 7.16, 31.8], [2.71, 2.24, 32.32], [4.57, 3.13, 31.23], [4.77, 8.58, 31.55], [2.86, 0.41, 53.82], [6.64, 0.35, 53.93], [4.77, 10.31, 52.91], [0.96, 10.27, 53.08], [6.65, 1.42, 51.78], [1.03, 8.46, 51.61], [0.97, 2.94, 51.57], [6.71, 6.98, 51.69], [4.86, 9.74, 49.66], [0.89, 9.75, 49.62], [2.85, 0.24, 49.63], [6.65, 0.36, 49.63], [0.99, 8.53, 47.6], [0.95, 2.95, 47.61], [6.58, 1.55, 47.58], [6.76, 7.04, 47.57], [4.78, 9.76, 45.65], [2.89, 0.26, 45.62], [6.67, 0.26, 45.6], [1.0, 9.76, 45.57], [6.76, 1.59, 43.66], [6.58, 7.01, 43.64], [0.95, 8.4, 43.62], [0.99, 3.08, 43.63], [2.88, 0.35, 41.6], [6.63, 0.22, 41.61], [4.69, 9.73, 41.59], [1.08, 9.77, 41.57], [6.67, 1.58, 39.66], [1.0, 8.44, 39.62], [1.0, 2.99, 39.61], [6.67, 7.04, 39.57], [4.87, 9.77, 37.66], [0.9, 9.74, 37.65], [2.84, 0.23, 37.62], [6.67, 0.35, 37.63], [0.98, 8.54, 35.59], [0.96, 2.95, 35.61], [6.6, 1.53, 35.59], [6.75, 7.04, 35.57], [4.76, 9.82, 33.59], [2.83, 0.31, 33.63], [6.66, 0.33, 33.55], [0.98, 9.74, 33.54], [6.46, 2.35, 32.36], [6.67, 7.21, 31.87], [1.01, 8.53, 31.51], [0.83, 3.23, 31.41]], "largest_force_eV_per_A": 0.016}, "notes_on_the_results": {"warnings": ["The calculated cell of GeSe differs in shape from its measured one by over 5%, so the fit and the strains may not be the real crystal's."]}, "run_times": ["structure search with the learned potential PET-MAD and D3 (176 atoms): 336 s on 16 vCPUs (AMD EPYC).", "r²SCAN+rVV10 potentials and edges of a bulk crystal in our DFT code, 2 runs (8 to 12 atoms): 7 to 21 s each on 16 vCPUs (AMD EPYC).", "HSE06 band edges of a bulk crystal in our DFT code, 2 runs (8 to 12 atoms): 10 to 28 s each on 16 vCPUs (AMD EPYC).", "r²SCAN+rVV10 relaxation of a slab in our DFT code, 3 runs (80 to 176 atoms): 105 to 704 s each on 16 vCPUs (Intel Xeon).", "r²SCAN+rVV10 single point of a slab in our DFT code, 3 runs (80 to 176 atoms): 87 to 765 s each on 16 vCPUs (Intel Xeon)."]}